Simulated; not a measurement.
{"formula": "YSnOSe2", "space_group": "P4/nmm", "property": "band gap", "method": {"name": "HSE06, without phonons or spin–orbit coupling, but for the values that name the coupling", "program": "dft", "known_error": "In our tests HSE06 closed several narrow gaps, of up to 0.3 eV, and an optical one of 0.75 eV. A zero can also be false where the real crystal has a lower symmetry."}, "notes": ["The calculation keeps the crystal's symmetry, so it could miss a gap that needs orbitals or charges to order, or atoms to pair."], "structure": {"origin_choice": 2, "cell": {"a": 3.862, "c": 14.909}, "sites": [["Y", "2c", 0.25, 0.25, 0.0755], ["Sn", "2c", 0.25, 0.25, 0.6495], ["O", "2a", 0.75, 0.25, 0], ["Se", "2c", 0.25, 0.25, 0.3972], ["Se", "2c", 0.25, 0.25, 0.8196]], "relaxed_in": "r²SCAN+rVV10", "starting_structure": "a calculated one from the Alexandria database"}, "values": {"band_gap_eV": 0.0, "band_gap_with_spin_orbit_eV": 0.0}, "ground_state": {"method": "r²SCAN+rVV10", "program": "dft", "energy_above_hull_meV_per_atom": 34, "band_gap_eV": 0.0, "band_gap_with_spin_orbit_eV": 0.0, "magnetic_order": "none"}, "notes_on_the_results": {"notes": ["When HSE06 is made self-consistent with spin–orbit coupling, there is still no gap."]}, "run_times": {"this_property": ["HSE06 single point with band energies (10 atoms, 98 k-points, bands at 6 k-points): 19 s on 16 vCPUs (AMD EPYC).", "r²SCAN+SOC single point with band energies (10 atoms, 144 k-points, with a search for the band edges over many further k-points): 20 s on 16 vCPUs (AMD EPYC).", "HSE06+SOC single point with band energies (10 atoms, 98 k-points, bands at 2 k-points): 2.2 min on 32 vCPUs (AMD EPYC).", "r²SCAN single point, 2 runs (10 atoms): 6 s (36 k-points) and 18 s (392 k-points) on 4 vCPUs (AMD EPYC).", "r²SCAN single point with band energies (10 atoms, 196 k-points, bands at 111 k-points): 9 s on 16 vCPUs (AMD EPYC).", "Together these used 84 vCPU-minutes."]}}